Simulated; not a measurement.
{"formula": "Ba3CrO5", "space_group": "I4/mcm", "property": "altermagnetism and spin splitting", "method": {"name": "r²SCAN+U (U = 1 eV on Cr)", "program": "dft", "known_error": "Its classing of a given order agreed with a second analysis for all 137 antiferromagnets in our tests, so it is as sure as the calculated order and structure."}, "notes": ["The remaining notes are on the crystal's structure and ground state.", "In our tests on oxides, the gap in r²SCAN with a U missed measured ones by 0.5 eV on average, and was about as often too wide as too narrow.", "r²SCAN+U can choose the wrong magnetic order, or give one to a crystal that really has none."], "structure": {"cell": {"a": 7.285, "c": 11.722}, "sites": [["Ba", "4a", 0, 0, 0.25], ["Ba", "8h", 0.1799, 0.6799, 0], ["Cr", "4b", 0, 0.5, 0.25], ["O", "4c", 0, 0, 0], ["O", "16l", 0.1358, 0.6358, 0.3424]], "relaxed_in": "r²SCAN+U (U = 1 eV on Cr)", "starting_structure": "a calculated one from the Materials Project"}, "values": {"is_altermagnet": false, "largest_spin_moment_within_a_sphere_μB": 1.49}, "ground_state": {"method": "r²SCAN+U", "program": "dft", "energy_above_hull_meV_per_atom": 0, "magnetic_order": "antiferromagnetic"}, "notes_on_the_results": {"notes": ["In the calculated order, spins are opposed in all of the Cr–Cr pairs at 5.15 Å and in all at 5.86 Å. The real crystal's pattern can be another.", "It isn't an altermagnet, since an inversion takes one spin's atoms to the other's, which makes the two spins' bands the same at every k-point. None of the orders that were searched is one."]}}